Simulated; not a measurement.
{"formula": "Cu2IrCl8", "space_group": "P-1", "property": "band gap", "method": {"name": "HSE06, without phonons or spin–orbit coupling", "program": "dft", "known_error": "In our tests on 44 magnetic insulators of 3d metals, HSE06 missed the measured gap, mostly an edge of absorption, by 0.7 eV on average, and was usually too wide."}, "notes": ["The least direct gap is taken within one spin.", "HSE06 with spin–orbit coupling isn't set up here for magnets.", "Spin–orbit coupling, which is left out, may change this gap.", "An atomic sphere holds only a third to three quarters of a 4d or 5d ion's spin.", "Coordinates of k are in the reciprocal axes of the conventional cell.", "The remaining notes are on the crystal's structure and ground state.", "r²SCAN binds monovalent Cu in halides too weakly against divalent Cu and the metal, by 0.3 to 0.5 eV for each Cu atom in our tests against measurement. So it makes the real CuCl, CuBr and CuI unstable, and halides with less Cu too stable.", "Without a U, r²SCAN+rVV10 can turn an insulating oxide or halide with moments into a metal.", "The magnetic orders were compared without spin–orbit coupling, which is strong on Ir, and can change which is lowest.", "r²SCAN+rVV10 can give a metal moments that are too large, or that the real one lacks, and can choose the wrong order."], "structure": {"cell": {"a": 5.996, "b": 6.701, "c": 7.091, "alpha": 70.96, "beta": 88.04, "gamma": 64.11}, "sites": [["Cu", "2i", 0.4913, 0.992, 0.7278], ["Ir", "1a", 0, 0, 0], ["Cl", "2i", 0.059, 0.239, 0.7025], ["Cl", "2i", 0.0692, 0.2123, 0.1727], ["Cl", "2i", 0.4328, 0.765, 0.0364], ["Cl", "2i", 0.4716, 0.7503, 0.5501]], "relaxed_in": "r²SCAN+rVV10", "starting_structure": "a calculated one from the Alexandria database"}, "values": {"band_gap_eV": 0.75, "gap_type": "indirect", "valence_top_at": "zone-boundary point k = (0, 0, 0.5)", "conduction_bottom_at": "zone-boundary point k = (0.5, 0, 0)", "least_direct_gap_eV": 0.85, "least_direct_gap_at": "zone-boundary point k = (0, 0, 0.5)", "band_gap_with_spin_orbit_eV": null, "sizes_of_the_largest_moments_within_atomic_spheres_μB": {"Cu": 0.68, "Ir": 0.56, "Cl": 0.12}}, "ground_state": {"method": "r²SCAN+rVV10", "program": "dft", "energy_above_hull_meV_per_atom": 12, "band_gap_eV": 0.0, "band_gap_with_spin_orbit_eV": 0.0, "magnetic_order": "ferromagnetic"}, "notes_on_the_results": {"notes": ["Both edges belong to the minority spin.", "The structure was relaxed as a metal's, since r²SCAN+rVV10 leaves it no gap.", "The remaining notes are on the crystal's structure and ground state.", "The crystal's relaxation began in space group C2/m with 11 atoms in the primitive cell, and didn't keep that symmetry."]}, "run_times": {"this_property": ["HSE06 single point with band energies, 3 runs (11 atoms, 64 k-points, spin-polarised): from 86 s to 3.0 min (both of those: bands at 11 k-points) on 16 vCPUs (Intel Xeon), summing to 7.0 min.", "PBEsol+U single point, 6 runs (11 atoms, 18 k-points, spin-polarised): 10 to 14 s each on 4 vCPUs (Intel Xeon), summing to 77 s.", "PBEsol+U search for the lowest filling of the orbitals (11 atoms, 18 k-points, spin-polarised, light settings): 3.1 min on 4 vCPUs (Intel Xeon).", "Together these used 2.2 vCPU-hours."]}}